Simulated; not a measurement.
{"formula": "Sr3GeO", "space_group": "Pnma", "property": "core-level binding energy in X-ray photoemission", "of": {"line": "Ge 3d5/2"}, "method": {"name": "HSE06 without the valence electrons' spin–orbit coupling, with a core electron taken out of one atom in a supercell of 40 atoms, and the valence electrons relaxed (ΔSCF)", "program": "dft", "known_error": "In our tests without moments, this calculation in HSE06 put 15 measured lines of elements past Ti too low by 0.4 to 2.8 eV, so only differences between one element's crystals should be set against measurements."}, "notes": ["The hole leaves the supercell charged. The DFT code adds 0.18 eV for its periodic images, with the electrons' permittivity of 11.4 to 11.5 that it gives in r²SCAN.", "Counted from the valence band's top, an energy tells as much of that top as of the atom's charge, and a spectrum that is counted from the Fermi level would lie higher.", "The energies are the calculation's own, with no measured line to set their scale. In the supercell, the DFT code's search for a lower state of the electrons was off. Satellites, vibrations and surfaces are left out."], "caution": "The crystal's structure or ground state is in some doubt; see the notes after the results.", "structure": {"cell": {"a": 7.109, "b": 10.06, "c": 7.109}, "sites": [["Sr", "4c", 0.0073, 0.25, 0.0575], ["Sr", "8d", 0.2234, 0.0298, 0.7231], ["Ge", "4c", 0.4804, 0.25, -0.0045], ["O", "4a", 0, 0, 0]], "relaxed_in": "r²SCAN+rVV10", "starting_structure": "a measured one from the Crystallography Open Database"}, "values": {"binding_energy_from_the_valence_band_top_eV": 27.5, "counted_from": "the valence band's top"}, "ground_state": {"method": "r²SCAN+rVV10", "program": "dft", "energy_above_hull_meV_per_atom": 0, "magnetic_order": "none"}, "notes_on_the_results": {"notes": ["The same calculation in plain r²SCAN gives 28.39 eV. Part of that difference is the core's own, and alike in all of the element's crystals.", "The remaining notes are on the crystal's structure and ground state.", "At its size, the gap in r²SCAN+rVV10 is typically 20 to 40% too narrow, by our tests, and can be under half the real one."]}, "run_times": {"this_property": ["HSE06 single point (20 atoms, 16 k-points): 28 s on 16 vCPUs (AMD EPYC).", "r²SCAN DFPT permittivity and Born charges with their ground state (20 atoms, 72 k-points, 392-point k-mesh for the density and further k-points of its own for the field's response): 4.2 min on 16 vCPUs (AMD EPYC).", "pydefect, image-charge correction: 1 s on 4 vCPUs (AMD EPYC).", "HSE06 ΔSCF core-level binding energy from a ground state and a spin-polarised core-hole run (40 atoms, 8 k-points): 23 min on 32 vCPUs (AMD EPYC).", "r²SCAN+rVV10 single point (20 atoms, 16 k-points): 13 s on 4 vCPUs (AMD EPYC).", "r²SCAN single point (20 atoms, 16 k-points): 13 s on 4 vCPUs (AMD EPYC).", "r²SCAN ΔSCF core-level binding energy from a ground state and a spin-polarised core-hole run (40 atoms, 8 k-points): 64 s on 16 vCPUs (AMD EPYC).", "Together these used 14 vCPU-hours."]}}